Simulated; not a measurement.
{"formula": "BaZrTeO6", "space_group": "P-31c", "property": "Seebeck coefficient against doping and temperature", "of": {"carriers": "holes"}, "method": {"name": "Boltzmann equation at a constant relaxation time, on HSE06's bands with spin–orbit coupling, as our own script fitted them to its levels and r²SCAN's", "program": "The DFT code and BoltzTraP2 26.3.1", "known_error": "In our only tests with gaps over 1 eV in r²SCAN, on three oxides and TiCoSb, whose gaps reach 2.2 eV, it fell short of all 14 measured coefficients, typically by a third. Our checks add no k-points between the lines that a note describes, so a value can occasionally be off by several times what they show, above all where many bands cross near an edge, as in a supercell."}, "notes": ["Each mass is that of one parabolic band with as many holes and the same conductivity or Seebeck coefficient.", "The values without an axis are for grains of all orientations side by side.", "While one sign of carrier conducts, the coefficient depends on how the relaxation time changes with energy, and not on its length. The second set of values has scattering in proportion to the density of states, which in doped crystals missed measurements by more, nearly always falling short, and sometimes had the wrong sign.", "Doping only moves the Fermi level in the static crystal's bands, which is crude at 10²¹ per cm³. Phonon drag and polarons are left out, and whether the crystal can be so doped or so heated isn't calculated.", "The remaining notes are on the crystal's structure and ground state.", "The gap in r²SCAN is typically 20 to 30% too narrow, by our tests."], "caution": "Some of these results are doubtful; see the notes after them.", "values": {"net_doping_per_cm3": [1e+18, 1e+19, 1e+20, 1e+21], "seebeck_coefficient_microvolt_per_K": {"300 K": [673, 476, 286, 117], "600 K": [766, 568, 370, 176], "900 K": [812, 613, 415, 219]}, "seebeck_coefficient_with_scattering_by_density_of_states_microvolt_per_K": {"300 K": [536, 338, 153, 25], "600 K": [675, 477, 280, 99], "900 K": [743, 544, 347, 156]}, "seebeck_coefficient_by_axis_microvolt_per_K": {"a": {"300 K": [668, 471, 281, 110], "600 K": [756, 557, 360, 165], "900 K": [806, 608, 409, 214]}, "c": {"300 K": [684, 487, 298, 132], "600 K": [784, 585, 388, null], "900 K": [null, null, null, null]}}, "conductivity_over_relaxation_time_1e18_per_ohm_m_s": {"300 K": [0.0098, 0.097, 0.92, 6.7], "600 K": [0.0046, 0.046, 0.45, 3.8], "900 K": [0.0029, 0.029, 0.29, 2.6]}, "conductivity_over_relaxation_time_by_axis_1e18_per_ohm_m_s": {"a": {"300 K": [0.01, 0.099, 0.94, 6.7], "600 K": [0.0044, 0.044, 0.43, 3.6], "900 K": [0.0027, 0.027, 0.27, 2.4]}, "c": {"300 K": [0.0093, 0.093, 0.88, 6.8], "600 K": [0.005, 0.05, 0.49, null], "900 K": [null, null, null, null]}}, "fermi_level_below_the_valence_band_top_eV": {"300 K": [-0.13, -0.07, -0.01, 0.07], "600 K": [-0.35, -0.23, -0.11, 0.02], "900 K": [-0.59, -0.41, -0.23, -0.04]}, "conductivity_mass_in_electron_masses": {"300 K": [2.9, 2.9, 3.1, 4.2], "600 K": [6.1, 6.1, 6.2, 7.4], "900 K": [9.6, 9.6, 9.7, 11]}, "seebeck_mass_in_electron_masses": {"300 K": [4.0, 4.1, 4.2, 4.4], "600 K": [4.1, 4.1, 4.1, 3.9], "900 K": [3.9, 3.9, 3.9, 3.8]}, "highest_power_factor_over_relaxation_time_1e10_W_per_m_K2_s": {"300 K": 11, "600 K": 12, "900 K": 13}, "doping_at_that_power_factor_per_cm3": {"300 K": 5e+20, "600 K": 8e+20, "900 K": 1e+21}, "seebeck_coefficient_at_that_power_factor_microvolt_per_K": {"300 K": 172, "600 K": 192, "900 K": 219}, "gap_of_these_bands_eV": 4.61}, "structure": {"cell": {"a": 5.452, "c": 11.33}, "sites": [["Ba", "2b", 0, 0, 0], ["Zr", "2c", "1/3", "2/3", 0.25], ["Te", "2d", "2/3", "1/3", 0.25], ["O", "12i", 0.0236, 0.3977, 0.6527]], "relaxed_in": "r²SCAN", "starting_structure": "a calculated one from the Alexandria database"}, "ground_state": {"method": "r²SCAN", "program": "dft", "energy_above_hull_meV_per_atom": 12, "magnetic_order": "none"}, "notes_on_the_results": {"notes": ["The bands are r²SCAN's, corrected by a fit to HSE06's own levels at 36 k-points. Near the edges the fit misses a point that is left out of it by about 2 meV, on average.", "The bands have a gap of 4.61 eV, against a gap of 3.51 eV in r²SCAN with spin–orbit coupling.", "Within 0.3 eV of their top, the valence bands have maxima at Γ (one valley), at M (3 valleys, 0.04 eV lower), at L (3 valleys, 0.14 eV lower), at Γ (one valley, 0.26 eV lower) and further off at other points. Valleys with a barrier of under 15 meV between them count as one. Where two bands cross, the interpolation can make the crossing look like a valley.", "The sums count the calculated bands' states within 1.2 eV of the band edges, with BoltzTraP2's limit on the Fermi function's argument (fd._FD_XMAX) set to 60. For the second set, our script finds the mean squared velocity at each energy in bins of 0.005 meV, on up to eight randomly shifted k-meshes.", "BoltzTraP2 interpolated the bands from 109 k-points that symmetry leaves distinct, and misses further points near the edges by about 3 meV. The crystal's lattice planes lie up to 11.3 Å apart, so each k-point near a band edge was put on a line of 16 across the zone, at right angles to those planes. As a check, the sums were repeated with lines of half as many, and with a Fourier series that is smoother from one line to the next, each time with other random shifts. That changes the given tables of Seebeck coefficients and conductivities by 5% or less, with a coefficient's size taken as at least 86 μV/K and at most 500. Any that it changes by over 5%, or doesn't give, is null, as is an axis's coefficient wherever its conductivity is. So is any mass or power factor that rests on one, or itself changes by over 10%, or whose best doping isn't settled.", "The highest power factor is sought among the dopings of 10¹⁷ to 10²¹ per cm³ that give the coefficient the carriers' own sign, and leave the Fermi level within 0.5 eV of the gap. At 900 K it is still rising at one of those limits."]}, "run_times": {"this_property": ["r²SCAN+SOC single point with band energies, 3 runs (18 atoms, 48 k-points): from 10 s (bands at 6 k-points) to 20 s (bands at 39 k-points) on 16 vCPUs (AMD EPYC), summing to 47 s.", "Gaussian-process model of a hybrid's correction to the bands, 3 runs: 2 to 3 s each on 4 vCPUs (AMD EPYC), summing to 7 s.", "HSE06+SOC single point with band energies, 3 runs (18 atoms, 18 k-points, light settings): from 77 s to 89 s (both of those: bands at 9 k-points) on 32 vCPUs, summing to 4.2 min.", "r²SCAN+SOC single point with band energies (18 atoms, 48 k-points, bands at 80 k-points): 63 s on 16 vCPUs (Intel Xeon).", "BoltzTraP2, band interpolation and Boltzmann transport, 3 runs (18 atoms, 18 bands): from 28 s (57 irreducible k-points) to 31 s (109 irreducible k-points) on 4 vCPUs (AMD EPYC), summing to 87 s.", "BoltzTraP2, band interpolation and search for valleys (18 atoms, 18 bands, 35 irreducible k-points): 3 s on 4 vCPUs (AMD EPYC).", "Together these used 2.8 vCPU-hours."]}}